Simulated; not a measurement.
{"formula": "AgZn4Ga", "space_group": "C2/m", "property": "orbital make-up of the electronic states", "method": {"name": "r²SCAN, with Löwdin's projections of the states", "program": "our DFT code", "known_error": "In our tests on 61 crystals, our DFT code and VASP agreed within 0.05 eV on a centre and 1 point on a share nine times in ten, but another choice of orbitals often changes a share by 10 to 60% of itself, and typically moves a centre by 0.1 eV, or by 0.3 for an early metal's d and 0.7 for a metal's p."}, "notes": ["Our DFT code projects the states on free atoms' orbitals, made orthogonal by Löwdin's method, and our own script averages over energy, so counts and shares are approximate.", "A shell's centre is the mean energy of the middle 80% of its filled states, over all its element's atoms, and its marks are the means around their 10% and 90% points. Its count includes its share of the bonds, so a formally empty shell has one too.", "In our tests against measurement (in arXiv:1505.05245 and arXiv:2007.11150), r²SCAN put the d states of Zn and Cd 1.6 to 3.2 eV too high.", "Energies are from the Fermi level, and states are counted down to −12 eV, or −17 for Zn 3d, Ga 4s and Ga 4p. A shell may have gaps between its marks, so its centre is a mean and needn't be a level. Weight in a distant band can pull a mark far out, and the centre too.", "Densities of states are of both spins, and are converged to about 5%, except beside narrow peaks and in dips. Those at the Fermi level are averaged over about 0.1 eV, so beside a steep edge they take in its tail."], "caution": "Some of these results are doubtful; see the notes after them.", "structure": {"cell": {"a": 5.383, "b": 7.962, "c": 4.577, "beta": 107.51}, "sites": [["Ag", "2a", 0, 0, 0], ["Zn", "4g", 0, 0.3349, 0], ["Zn", "4h", 0, 0.1696, 0.5], ["Ga", "2d", 0, 0.5, 0.5]], "relaxed_in": "r²SCAN", "starting_structure": "a calculated one from the Alexandria database"}, "values": {"filled_shells": {"Ag 4d": {"electrons_per_atom": 9.8, "centre_eV": -5.54, "lower_mark_eV": -6.9, "upper_mark_eV": -4.5}, "Zn 3d": {"electrons_per_atom": 10.0, "centre_eV": -7.85, "lower_mark_eV": -8.3, "upper_mark_eV": -7.3}, "Ga 4s": {"electrons_per_atom": 1.6, "centre_eV": -6.75, "lower_mark_eV": -9.9, "upper_mark_eV": -2.0}, "Ga 4p": {"electrons_per_atom": 3.4, "centre_eV": -3.89, "lower_mark_eV": -8.1, "upper_mark_eV": -0.8}}, "states_at_the_fermi_level_per_eV_per_atom": 0.26, "mean_states_per_eV_per_atom_in_ranges_from_the_fermi_level": {"−1.5 to 0 eV": 0.27, "−0.3 to 0 eV": 0.27, "0 to 0.3 eV": 0.25, "0 to 1.5 eV": 0.26}, "shares_at_the_fermi_level_percent": {"Ga 4p": 23, "Ga 4s": 5, "Ag 4d": 3, "Zn 3d": 2, "the rest": 67}, "states_at_the_fermi_level_per_eV_per_atom_of_its_element": {"Ag 4d": 0.046, "Zn 3d": 0.008, "Ga 4s": 0.075, "Ga 4p": 0.37}}, "ground_state": {"method": "r²SCAN", "program": "our DFT code", "energy_above_hull_meV_per_atom": 72, "magnetic_order": "none"}, "notes_on_the_results": {"notes": ["Within 1.5 eV of the Fermi level the density of states, per eV and atom and averaged over about 0.1 eV, is highest (0.32) at the upper end of that range. Within 1.5 eV of the Fermi level it is lowest (0.24) at +0.25 eV.", "The rest of the states lies in shells that aren't named, such as most elements' outer s, or in no orbital, as between the atoms. At the Fermi level it is so large that the named shells are a poor description. Most metals' empty p shells aren't projected on, so their neighbours' counts and shares take in part of that weight."]}, "run_times": {"this_property": ["Our DFT code, r²SCAN single point with density of states (6 atoms, 8×8×8 k-mesh, 15×15×15 k-mesh for the density of states): 23 s on 16 vCPUs (AMD EPYC)."]}}